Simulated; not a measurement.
{"formula": "Ta2NbRu", "space_group": "P4/mmm", "property": "electric field gradients and quadrupole couplings", "method": {"name": "r²SCAN", "program": "dft", "known_error": "In our tests on 74 crystals, 83 quadrupole couplings of various elements lay typically 10% from the measured ones, and within 25% four times in five, though small ones can be far off."}, "notes": ["The gradients are for atoms at rest. Vzz is the tensor's principal value of largest size. A coupling is the size of eQVzz/h, for the isotope's tabulated quadrupole moment Q (Stone, IAEA, INDC(NDS)-0833, 2021).", "Spin–orbit coupling is left out, which can move the gradients at and beside Ta. In our tests it moved some heavy elements' by next to nothing, and Bi's in Bi₂Se₃ by over half."], "caution": "Some of these results are doubtful; see the notes after them.", "values": {"sites": {"Ta": {"Vzz_1e21_V_per_m2": 1.55, "asymmetry": 0.0, "isotope": "181Ta", "quadrupole_coupling_size_MHz": 119, "highest_NQR_line_MHz": 25.4}, "Nb": {"Vzz_1e21_V_per_m2": 9.94, "asymmetry": 0.0, "Vzz_axis": "along c", "isotope": "93Nb", "quadrupole_coupling_size_MHz": 76.9, "highest_NQR_line_MHz": 12.8}, "Ru": {"Vzz_1e21_V_per_m2": -7.63, "asymmetry": 0.0, "isotope": "101Ru", "quadrupole_coupling_size_MHz": 84.9, "highest_NQR_line_MHz": 25.5}}}, "structure": {"cell": {"a": 3.209, "c": 6.529}, "sites": [["Ta", "2g", 0, 0, 0.2563], ["Nb", "1c", 0.5, 0.5, 0], ["Ru", "1d", 0.5, 0.5, 0.5]], "relaxed_in": "r²SCAN", "starting_structure": "a calculated one from the Open Quantum Materials Database"}, "ground_state": {"method": "r²SCAN", "program": "dft", "energy_above_hull_meV_per_atom": 16, "magnetic_order": "none"}, "notes_on_the_results": {"notes": ["By Löwdin's projections, Nb's d orbitals hold 4.45 electrons, and dxy + dx²−y² − (dxz + dyz)/2 − dz² is +0.04, with z along the axis of Vzz. These counts move charge from anions to cations, so they compare only between sites with like neighbours, and to about 0.03 electron. A positive imbalance makes Vzz more positive, but uneven p orbitals, which aren't counted, often outweigh it.", "At Ta and Ru, a coarser mesh of k-points may change the gradient by up to a quarter, or by 0.04 × 10²¹ V/m² where it is small.", "The remaining notes are on the crystal's structure and ground state.", "The crystal lies 16 meV per atom above another structure of this formula, one from OQMD in space group P4/mmm too but with its atoms arranged differently."]}, "run_times": {"this_property": ["r²SCAN single point with electric field gradients (4 atoms, 14,872 k-points): 13 s on 16 vCPUs (AMD EPYC).", "r²SCAN single point with electric field gradients (4 atoms, 5,776 k-points): 21 s on 4 vCPUs (AMD EPYC).", "r²SCAN single point (4 atoms, 3,150 k-points): 18 s on 4 vCPUs (AMD EPYC).", "Together these used 6.1 vCPU-minutes."]}}